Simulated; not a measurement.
{"material": "GaN with Zn on 4.17% of the cation sites and Ti on 4.17% of the cation sites, stress-free", "series": ["Wurtzites with 2 Zn on cation sites and 2 Ti on cation sites, in a cell of 48 formula units, stress-free: the host changes", "GaN with 2 X on cation sites and 2 Ti on cation sites, in a cell of 48 formula units, stress-free: the element X changes", "GaN with 2 Zn on cation sites and 2 X on cation sites, in a cell of 48 formula units, stress-free: the element X changes", "GaN with n Zn on cation sites and n Ti on cation sites, in a cell of 48 formula units, stress-free: the number n changes"], "method": "Plane-wave PAW DFT in our DFT code, with static nuclei, in a neutral periodic cell of 48 formula units, Ga44Zn2Ti2N48. Structures were searched with the learned potential PET-MAD, which also proposed the steps, and relaxed on r²SCAN+rVV10's forces at the k-point (¼, ¼, ¼). Values in r²SCAN, PBEsol and LDA are each relaxed again in that functional, on its own lattice, and HSE06's are single points on the r²SCAN+rVV10 structures. Energies, gaps and charges are taken on four k-points that include Γ, after a search for lower electronic states, which also tries spin in the main method, and in the others if the gap is narrow. A gap is between the last filled and the first empty level there, a defect's included. The smooth cutoff is centred at 570 eV, or 510 eV in HSE06. The cell's size and c/a are free, and it keeps its hexagonal or cubic shape. The cations are in one fixed quasi-random arrangement. Coordinations are Hoppe's effective ones, with their weighted bond lengths. The layered structure is the wurtzite's own cell, relaxed with each column's mean buckling held at zero, so it needn't be a minimum. Rock salt and zinc blende have a quasi-random arrangement of their own. Two cells' levels are lined up by the mean electrostatic potential at their N atoms. There is no vibrational, surface or interface energy.", "known_errors": ["The checks against measurements give mean differences, for r²SCAN+rVV10 unless another method is named. Our marks were set beforehand. A value's is in brackets, and changes between compositions or stresses have to be within 50% of their size, with 80% going the right way.", "The lattice constant a, against AlScN and GaScN films: 0.8% off on 13 values (mark 1%); the changes are 31% off; 9 of 9 go the right way. This met our marks.", "The ratio c/a, against AlScN, AlBN, GaScN and ZnMgO films: 0.9% off on 20 values (mark 1.5%); the changes are 33% off; 12 of 12 go the right way. This met our marks.", "The HSE06 gap, against AlScN, AlBN, AlYN and ZnMgO films: 12% off on 13 values (mark 10%); the changes are 39% off; 7 of 8 go the right way. This missed our marks.", "The dopant's share past which rock salt is lower than wurtzite, against where it first appears in films: 33% off on 4 values (mark 25%). This missed our marks. It's 49% against 35 to 40% in AlScN, 37% against 58% in ZnMgO, and 19% against 30% in AlCrN.", "Other dopants weren't checked, nor the effects of vacancies or strain.", "VASP's r²SCAN+rVV10 differs by 1% on 7 energies (of 339 meV per formula unit on average).", "In undoped crystals, on 33 energies (of 350 meV per formula unit on average), the differences from the RPA are 3% for r²SCAN+rVV10, 5% for r²SCAN, 9% for PBEsol, 6% for LDA and 4% for HSE06.", "A doped cell's stress-free phases are searched twice, the second time harder. So a lower form may remain.", "Another quasi-random arrangement of the dopants changed 36 energies between phases by 5% on average, and 27 meV per formula unit at most."], "energy_over_the_wurtzite_phase_meV_per_formula_unit": {"layered hexagonal (held flat)": {"r²SCAN+rVV10": 436.0, "r²SCAN": 442.2, "PBEsol": 414.3, "LDA": 430.1, "HSE06": 437.9, "methods_agree_on_the_sign": "yes"}, "rock salt": {"r²SCAN+rVV10": 812.4, "r²SCAN": 868.0, "PBEsol": 783.4, "LDA": 799.5, "HSE06": 876.6, "methods_agree_on_the_sign": "yes"}, "zinc blende": {"r²SCAN+rVV10": 21.9, "r²SCAN": 22.2, "PBEsol": 19.2, "LDA": 18.5, "HSE06": 27.4, "methods_agree_on_the_sign": "yes"}}, "lowest_of_these": {"r²SCAN+rVV10": "wurtzite", "r²SCAN": "wurtzite", "PBEsol": "wurtzite", "LDA": "wurtzite", "HSE06": "wurtzite"}, "changes": {"from": "GaN, stress-free", "the layered hexagonal (held flat) phase's energy over the wurtzite phase's, in meV per formula unit": {"r²SCAN+rVV10": -54.2, "r²SCAN": -53.2, "PBEsol": -53.8, "LDA": -56.9, "HSE06": -51.8, "methods_agree_on_the_sign": "yes"}, "the rock salt phase's energy over the wurtzite phase's, in meV per formula unit": {"r²SCAN+rVV10": -78.9, "r²SCAN": -79.1, "PBEsol": -77.1, "LDA": -81.1, "HSE06": -78.5, "methods_agree_on_the_sign": "yes"}, "the zinc blende phase's energy over the wurtzite phase's, in meV per formula unit": {"r²SCAN+rVV10": 8.2, "r²SCAN": 8.2, "PBEsol": 7.6, "LDA": 7.7, "HSE06": 8.5, "methods_agree_on_the_sign": "yes"}, "the wurtzite phase's gap, in eV": {"r²SCAN+rVV10": -0.07, "r²SCAN": -0.06, "PBEsol": -0.05, "LDA": -0.07, "HSE06": -0.04, "methods_agree_on_the_sign": "yes"}, "the wurtzite phase's last filled and first empty levels, in eV": {"HSE06": [0.11, 0.07]}}, "phases": {"wurtzite": {"search": "PET-MAD relaxed 51 starts, of which 51 kept this phase, and r²SCAN+rVV10 refined 2.", "r²SCAN+rVV10": {"a_A": 3.185, "c_A": 5.177, "c_over_a": 1.625, "mean_u": 0.377, "least_and_most_buckling_of_a_column_A": [0.6, 0.66], "volume_per_cation_site_A3": 22.74, "by_element": {"Ga": {"coordination": 4.0, "bond_A": 1.944, "bader_charge_e": 1.67}, "Zn": {"coordination": 4.0, "bond_A": 2.02, "bader_charge_e": 1.12}, "Ti": {"coordination": 4.0, "bond_A": 1.926, "bader_charge_e": 2.05}, "N": {"coordination": 4.0, "bond_A": 1.946, "bader_charge_e": -1.66}}}, "r²SCAN": {"a_A": 3.192, "c_A": 5.188}, "PBEsol": {"a_A": 3.19, "c_A": 5.187}, "LDA": {"a_A": 3.16, "c_A": 5.141}, "gap_eV": {"r²SCAN+rVV10": 2.3, "r²SCAN": 2.3, "PBEsol": 1.84, "LDA": 2.06, "HSE06": 3.22}}, "layered hexagonal (held flat)": {"r²SCAN+rVV10": {"a_A": 3.31, "c_A": 4.691, "c_over_a": 1.417, "mean_u": 0.5, "least_and_most_buckling_of_a_column_A": [0.0, 0.0], "volume_per_cation_site_A3": 22.25, "by_element": {"Ga": {"coordination": 3.5, "bond_A": 1.939, "bader_charge_e": 1.71}, "Zn": {"coordination": 3.4, "bond_A": 1.99, "bader_charge_e": 1.14}, "Ti": {"coordination": 4.0, "bond_A": 1.957, "bader_charge_e": 2.07}, "N": {"coordination": 3.5, "bond_A": 1.942, "bader_charge_e": -1.7}}}, "r²SCAN": {"a_A": 3.31, "c_A": 4.734}, "PBEsol": {"a_A": 3.314, "c_A": 4.711}, "LDA": {"a_A": 3.286, "c_A": 4.66}, "gap_eV": {"r²SCAN+rVV10": 1.96, "r²SCAN": 1.93, "PBEsol": 1.48, "LDA": 1.74, "HSE06": 2.78}, "last_filled_and_first_empty_levels'_shifts_from_the_wurtzite_phase_eV": {"HSE06": [0.42, -0.01]}}, "rock salt": {"search": "PET-MAD relaxed 51 starts, of which 51 kept this phase, and r²SCAN+rVV10 refined 2.", "r²SCAN+rVV10": {"a_A": 4.218, "volume_per_cation_site_A3": 18.76, "by_element": {"Ga": {"coordination": 6.0, "bond_A": 2.105, "bader_charge_e": 1.76}, "Ti": {"coordination": 5.8, "bond_A": 2.084, "bader_charge_e": 2.11}, "Zn": {"coordination": 6.0, "bond_A": 2.184, "bader_charge_e": 1.22}, "N": {"coordination": 6.0, "bond_A": 2.107, "bader_charge_e": -1.75}}}, "r²SCAN": {"a_A": 4.226}, "PBEsol": {"a_A": 4.227}, "LDA": {"a_A": 4.189}, "gap_eV": {"r²SCAN+rVV10": 1.14, "r²SCAN": 1.12, "PBEsol": 0.55, "LDA": 0.57, "HSE06": 1.97}, "last_filled_and_first_empty_levels'_shifts_from_the_wurtzite_phase_eV": {"HSE06": [0.18, -1.07]}}, "zinc blende": {"search": "PET-MAD relaxed 51 starts, of which 51 kept this phase, and r²SCAN+rVV10 refined 2.", "r²SCAN+rVV10": {"a_A": 4.498, "volume_per_cation_site_A3": 22.75, "by_element": {"Ga": {"coordination": 4.0, "bond_A": 1.944, "bader_charge_e": 1.65}, "Ti": {"coordination": 4.0, "bond_A": 1.923, "bader_charge_e": 2.04}, "Zn": {"coordination": 4.0, "bond_A": 2.013, "bader_charge_e": 1.11}, "N": {"coordination": 4.0, "bond_A": 1.946, "bader_charge_e": -1.65}}}, "r²SCAN": {"a_A": 4.508}, "PBEsol": {"a_A": 4.505}, "LDA": {"a_A": 4.464}, "gap_eV": {"r²SCAN+rVV10": 1.74, "r²SCAN": 1.74, "PBEsol": 1.32, "LDA": 1.53, "HSE06": 2.66}, "last_filled_and_first_empty_levels'_shifts_from_the_wurtzite_phase_eV": {"HSE06": [0.36, -0.19]}}}, "r²SCAN+rVV10_structure_of_the_wurtzite_phase": {"cell_A": [[9.555, 0.0, 0.0], [0.0, 11.033, 0.0], [0.0, 0.0, 10.354]], "fractional_positions": {"Ga": "0.0002 0.0005 0.9999; 0.1671 0.2498 0.9992; 0.0004 0.1666 0.2502; 0.1658 0.4153 0.2485; 0.0019 0.9996 0.5002; 0.1680 0.2467 0.5008; 0.0000 0.1668 0.7498; 0.1657 0.4156 0.7499; 0.0000 0.4997 0.9991; 0.1663 0.7504 0.9993; 0.0024 0.6657 0.2514; 0.1666 0.9173 0.2517; 0.9976 0.5000 0.5025; 0.1641 0.7532 0.5015; 0.9998 0.6664 0.7498; 0.1673 0.9181 0.7506; 0.3331 0.0004 0.9991; 0.4999 0.2506 0.9992; 0.3331 0.1664 0.2511; 0.4988 0.4139 0.2488; 0.4991 0.2458 0.5019; 0.3348 0.1652 0.7497; 0.3343 0.4993 0.9996; 0.4994 0.7504 0.9968; 0.3309 0.6667 0.2492; 0.4996 0.9199 0.2520; 0.5003 0.7542 0.5012; 0.3326 0.6683 0.7493; 0.4988 0.9183 0.7498; 0.6667 0.0005 0.9995; 0.8330 0.2494 0.9992; 0.6668 0.1666 0.2503; 0.8359 0.4145 0.2506; 0.6658 0.9997 0.5006; 0.8334 0.2484 0.5010; 0.6650 0.1667 0.7492; 0.8318 0.4166 0.7498; 0.6655 0.4987 0.9968; 0.8341 0.7509 0.9973; 0.8339 0.9201 0.2516; 0.6695 0.4983 0.5027; 0.8354 0.7522 0.5008; 0.6673 0.6661 0.7492; 0.8337 0.9177 0.7496", "Zn": "0.3328 0.0005 0.5019; 0.5016 0.4150 0.7504", "Ti": "0.3331 0.4999 0.4993; 0.6669 0.6670 0.2481", "N": "0.9998 0.0004 0.1880; 0.1661 0.2501 0.1877; 0.0001 0.1668 0.4384; 0.1661 0.4180 0.4390; 0.0000 0.0005 0.6888; 0.1667 0.2500 0.6888; 0.9999 0.1669 0.9384; 0.1669 0.4172 0.9382; 0.0001 0.5001 0.1883; 0.1665 0.7497 0.1880; 0.9992 0.6653 0.4390; 0.1610 0.9137 0.4362; 0.9997 0.4996 0.6897; 0.1655 0.7507 0.6893; 0.9997 0.6665 0.9389; 0.1656 0.9163 0.9400; 0.3331 0.9996 0.1878; 0.5007 0.2492 0.1885; 0.3329 0.1727 0.4354; 0.5011 0.4176 0.4387; 0.3326 0.9989 0.6960; 0.4998 0.2445 0.6866; 0.3333 0.1672 0.9396; 0.4994 0.4171 0.9451; 0.3328 0.5001 0.1905; 0.5004 0.7489 0.1886; 0.3332 0.6666 0.4391; 0.5058 0.9143 0.4362; 0.3263 0.5039 0.6808; 0.5006 0.7498 0.6885; 0.3329 0.6664 0.9381; 0.5006 0.9162 0.9397; 0.6672 0.0001 0.1877; 0.8334 0.2499 0.1880; 0.6675 0.1664 0.4379; 0.8340 0.4153 0.4379; 0.6674 0.9990 0.6890; 0.8332 0.2499 0.6889; 0.6666 0.1665 0.9383; 0.8332 0.4166 0.9392; 0.6677 0.5013 0.1905; 0.8331 0.7499 0.1893; 0.6675 0.6661 0.4338; 0.8336 0.9173 0.4388; 0.6724 0.5035 0.6865; 0.8339 0.7510 0.6884; 0.6671 0.6668 0.9396; 0.8335 0.9168 0.9387"}}, "run_times": ["one phase's search with PET-MAD, and its r²SCAN+rVV10 relaxations in our DFT code, 6 runs (96 atoms): 87 to 188 s each on 8 vCPUs (AMD EPYC).", "one route's r²SCAN+rVV10 relaxations and elastic bands in our DFT code, with starts and steps from PET-MAD (96 atoms): 824 s on 8 vCPUs (AMD EPYC).", "r²SCAN+rVV10 single points in our DFT code, with a search for lower electronic states and Bader charges (96 atoms): 636 s on 16 vCPUs (AMD EPYC).", "the phases, bands and saddle relaxed again in r²SCAN, in our DFT code, with steps from PET-MAD (96 atoms): 702 s on 8 vCPUs (AMD EPYC).", "r²SCAN single points in our DFT code, with a search for lower electronic states (96 atoms): 240 s on 16 vCPUs (AMD EPYC).", "the phases, bands and saddle relaxed again in PBEsol, in our DFT code, with steps from PET-MAD (96 atoms): 600 s on 8 vCPUs (AMD EPYC).", "PBEsol single points in our DFT code, with a search for lower electronic states (96 atoms): 144 s on 16 vCPUs (AMD EPYC).", "the phases, bands and saddle relaxed again in LDA, in our DFT code, with steps from PET-MAD (96 atoms): 530 s on 8 vCPUs (AMD EPYC).", "LDA single points in our DFT code, with a search for lower electronic states (96 atoms): 107 s on 16 vCPUs (AMD EPYC).", "HSE06 single points in our DFT code, with a search for lower electronic states (96 atoms): 75 s on one H200."]}